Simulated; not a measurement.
{"formula": "C", "space_group": "P6_3/mmc", "property": "the elastic constants, and the bulk, shear and Young's moduli", "method": {"name": "small strains, starting from the crystal as relaxed in optB88-vdW", "program": "VASP 6.6.1", "run_in": "optB88-vdW", "as_run": ["VASP strained the relaxed crystal, in optB88-vdW."], "by_quantity": ["bulk modulus: optB88-vdW, Hill's mean"], "in_general": "The cell is strained slightly along each independent direction, its atoms are relaxed, and the elastic constants are read from the stresses, in the ground state's own method and magnetic order. The moduli are Hill's means for a dense polycrystal at 0 K. They say how a perfect crystal gives at first, and nothing of when it yields or breaks. Our DFT code, VASP or ABINIT gives the forces and stresses, and our own scripts fit the constants to them. Outside our DFT code they also relax the atoms, and they correct VASP's stress for its cutoff."}, "notes": ["VASP strained the relaxed crystal, in optB88-vdW."], "caution": "Some of these results are doubtful; see the notes after them.", "structure": {"cell": {"a": 2.466, "c": 6.708}, "sites": [["C", "2b", 0, 0, 0.25], ["C", "2c", "1/3", "2/3", 0.25]], "relaxed_in": "optB88-vdW", "starting_structure": "a measured one from the Crystallography Open Database"}, "values": {"bulk_modulus_in_GPa": 157, "shear_modulus_in_GPa": 112, "Young's_modulus_in_GPa": 272}, "notes_on_the_results": {"notes": ["Elastic constants in GPa (atoms relaxed under strains of about 1%, x along a and y in the plane of a and b): C₁₁ = 1046, C₁₂ = 187, C₁₃ = −3.8, C₃₃ = 39.9, C₄₄ = 3.0.", "A polycrystal, by Hill's mean: bulk modulus 157 GPa, shear modulus 112 GPa, Young's modulus 272 GPa, Poisson's ratio 0.21. The crystal is so anisotropic that the mean is only a rough guide, since Reuss's and Voigt's bounds put the bulk modulus between 37.1 and 277 GPa and the shear modulus between 7.0 and 217 GPa."]}, "run_times": {"this_calculation": ["The learned potential PET-OMat, finite-difference Hessian to precondition DFT's relaxation, 4 runs (4 atoms): 1 to 11 s each on 4 vCPUs (AMD EPYC), summing to 21 s.", "VASP, optB88-vdW relaxation in a fixed cell for the elastic constants, 4 runs (4 atoms, 9,900 k-points): from 46 s (1 step) to 4.0 min (4 steps) on 16 vCPUs, summing to 9.2 min.", "Together these used 2.5 vCPU-hours."]}}